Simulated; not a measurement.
{"material": "amorphous Si₂₃As₁₇Te₆₀", "nominal_atomic_percent": {"As": 17.0, "Si": 23.0, "Te": 60.0}, "how_its_cells_were_made": "A learned potential (a NEP) cooled 6 melts of about 100 atoms (starting temperature 1200 K) at 0.7 K/ps, under 0.3 GPa, and another, PET-MAD, annealed them. VASP, in r²SCAN+rVV10 without spin, then relaxed each glass's atoms and volume at 0 K. The melts were cooled under a load, which was chosen to bring six trial glasses near their measured densities. So fast a quench leaves more disorder than a real glass has, and the composition may really crystallise or unmix.", "cell": "Number 3 of 6. One cell's values scatter about the glass's.", "atoms_in_the_cell": {"As": 16, "Si": 22, "Te": 58}, "structure": {"method": "A learned potential's quench, last relaxed in r²SCAN+rVV10 by our DFT code.", "cubic_cell_side_angstrom": 14.756, "positions_angstrom": {"As": [[11.27, 4.48, 1.6], [12.86, 12.59, 1.58], [10.03, 14.12, 4.56], [13.93, 5.57, 14.03], [6.32, 5.65, 13.24], [3.04, 7.1, 13.55], [10.8, 12.04, 12.25], [6.47, 6.23, 4.79], [9.48, 3.82, 4.98], [1.37, 7.28, 2.28], [10.48, 1.34, 7.22], [8.39, 5.78, 14.55], [7.56, 4.37, 1.63], [5.31, 12.11, 4.31], [12.57, 9.06, 9.96], [7.41, 4.38, 6.23]], "Si": [[10.85, 13.96, 8.2], [4.25, 9.12, 6.33], [10.72, 9.92, 11.25], [13.85, 2.11, 7.07], [3.81, 11.74, 11.62], [8.7, 2.49, 0.72], [3.52, 14.71, 7.39], [10.92, 9.02, 8.24], [5.91, 0.54, 2.81], [0.73, 2.04, 14.15], [0.21, 0.14, 7.66], [9.4, 5.08, 2.95], [0.03, 13.31, 12.68], [6.0, 2.59, 5.4], [7.84, 7.73, 1.0], [0.14, 5.37, 1.46], [6.62, 3.26, 12.84], [9.2, 12.55, 2.82], [7.25, 0.72, 0.94], [3.8, 10.82, 7.88], [1.32, 5.52, 12.97], [1.48, 8.34, 0.11]], "Te": [[10.17, 8.0, 12.79], [12.56, 6.41, 10.01], [1.7, 14.34, 5.64], [2.35, 10.7, 0.45], [13.58, 0.28, 11.23], [9.67, 14.17, 10.43], [3.57, 10.17, 4.14], [13.01, 11.64, 13.64], [13.13, 1.75, 4.65], [0.74, 3.97, 6.85], [14.1, 8.34, 5.92], [3.93, 5.95, 1.04], [14.73, 11.05, 2.63], [5.39, 1.42, 14.16], [2.62, 7.22, 6.8], [8.33, 1.38, 8.71], [9.02, 10.23, 9.36], [4.26, 9.72, 10.08], [1.42, 11.42, 7.24], [4.7, 10.58, 13.69], [12.7, 13.75, 4.54], [1.18, 3.06, 1.68], [0.75, 6.26, 10.56], [4.43, 2.31, 7.34], [12.14, 2.6, 8.86], [9.08, 2.64, 12.96], [13.28, 13.11, 8.55], [13.97, 8.18, 13.74], [10.98, 10.88, 2.18], [13.1, 5.26, 3.29], [8.38, 9.61, 14.18], [4.88, 13.83, 11.09], [5.16, 5.36, 9.8], [2.4, 3.23, 12.62], [13.14, 2.1, 13.36], [8.77, 13.5, 0.51], [5.28, 12.85, 7.52], [9.41, 7.61, 3.05], [5.59, 2.72, 10.6], [7.07, 0.29, 5.06], [1.47, 14.4, 14.47], [10.83, 1.88, 1.88], [13.59, 8.41, 2.79], [3.97, 5.53, 4.83], [11.78, 9.97, 6.08], [7.6, 10.76, 3.61], [9.48, 12.47, 6.59], [1.26, 11.53, 11.4], [11.26, 5.47, 6.07], [0.75, 9.0, 8.42], [5.49, 8.14, 1.88], [4.71, 2.72, 3.24], [9.92, 6.62, 8.21], [4.32, 13.44, 2.23], [1.33, 3.54, 9.58], [2.06, 0.23, 9.47], [7.43, 6.39, 10.97], [6.56, 8.16, 6.63]]}}, "density": {"method": "The volume that VASP's r²SCAN+rVV10 gave after the learned potential's quench.", "known_error": "It was about 4% under the measured density in 32 chalcogenide glasses and films.", "g_per_cm3": 4.76}, "thermal_conductivity": {"method": "Calculated by the harmonic theory of Allen and Feldman, in r²SCAN+rVV10 without spin, by our plane-wave PAW DFT code. That relaxed the cell's atoms again at its volume, to 0.003 eV/Å, and found its force constants by perturbation theory, at 300 eV and Γ. They were interpolated to 4×4×4 wavevectors, with the long-ranged forces of the Born charges. A mode's diffusivity sums its couplings to the others by the heat flux, and we gave that sum's delta function a Gaussian's standard deviation of 0.35 meV, which is four spacings of the lower half of the modes. The modes have Bose–Einstein statistics, and the structure is frozen at every temperature. Anharmonicity, the long free paths of sound waves, any electrons' heat and a film's interfaces are left out.", "known_error": "It usually reads low, and it failed its check on changes. For about 35 chalcogenide glasses and films at room temperature, it gave a median of about 0.75 of the measured value, and 0.6 to 1.15 for eight in ten. Most bulk selenides read about 0.7, as did Ge₂Sb₂Te₅, the best-measured film, while one laboratory's films and two Te-rich glasses mostly read high. It followed the changes among bulk Ge–Ga–Se glasses, but among like tellurides it did worse than assuming none. Other temperatures are unchecked, and many such glasses soften or crystallise below 600 K.", "at_300_k_w_per_m_k": 0.128, "along_x_y_and_z_at_300_k_w_per_m_k": [0.115, 0.132, 0.138], "by_temperature_w_per_m_k": {"100 K": 0.119, "150 K": 0.124, "200 K": 0.126, "250 K": 0.128, "300 K": 0.128, "400 K": 0.129, "500 K": 0.129, "600 K": 0.13}}, "dielectric_response": {"method": "Perturbation theory in r²SCAN+rVV10 by our DFT code, on one shifted k-point, with the ions' part from the harmonic modes at Γ. One soft mode can dominate that part in a cell.", "known_error": "These weren't checked against measurements, and defect levels in a quenched cell's gap can inflate them. In 99 chalcogenide cells the electronic constant was a median 6% above that of a method in VASP, and the static one 9%. In this cell, the program warned that the k-points may be too few for this response.", "electronic_dielectric_constant": 11.9, "static_dielectric_constant": 18.6, "mean_born_charges_e": {"As": 0.28, "Si": 1.76, "Te": -0.75}}, "run_times": ["r²SCAN+rVV10 relaxation, perturbation theory with a field and Allen–Feldman sums in our DFT code (96 atoms): 1,167 s on 16 vCPUs (AMD EPYC)."]}